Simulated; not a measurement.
{"formula": "Mg2CdO3", "space_group": "P-3m1", "property": "point defect", "of": {"defect": "interstitial O"}, "method": {"name": "r²SCAN supercell at one k-point, searched from several starting structures in PBEsol, corrected for its size, and set against HSE06's band edges", "program": "VASP 6.6.1, with our DFT code for the band edges and the permittivity, and pydefect 0.10.1 for the correction"}, "notes": ["Charges from +2 to −2 were calculated, in a supercell of 72 atoms whose images lie 9.9 Å apart. There, at one mean-value k-point, away from Γ, VASP relaxed 17 defect structures with PBEsol, and then, with r²SCAN, the best at each charge that the defect held. A relaxation stops, often at its first step in the second functional, once it is predicted to gain under 4 meV more in the first or 8 meV in the second, and that gain is counted. One that runs out of steps may have up to 50 meV left. The size correction (after Kumagai and Oba) uses a static permittivity of 12.3 to 13.3 by axis.", "The remaining notes are on the crystal's structure and ground state.", "The gap in r²SCAN is typically 20 to 30% too narrow, by our tests."], "caution": "Some of these results are doubtful; see the notes after them.", "structure": {"cell": {"a": 3.08, "c": 7.702}, "sites": [["Mg", "2d", "1/3", "2/3", 0.344], ["Cd", "1a", 0, 0, 0], ["O", "1b", 0, 0, 0.5], ["O", "2d", "1/3", "2/3", 0.8055]], "relaxed_in": "r²SCAN", "starting_structure": "a calculated one from the Open Quantum Materials Database"}, "values": {"host_band_gap_eV": 3.65, "stable_charges": null, "transition_levels": [{"charges": "+1/0", "above_valence_band_eV": null, "below_conduction_band_eV": null}], "formation_energy_with_fermi_level_at_valence_band_top_eV": {"+1": null, "0": 2.86, "-1": 7.18, "-2": 10.66}, "formation_energy_with_fermi_level_in_mid_gap_eV": 2.86, "growth_for_these_energies": {"favours_the_defect": "most", "chemical_potentials_from_elements_at_0_K_eV": {"O": -1.1}, "in_equilibrium_with": ["the phases into which the crystal would decompose, in its place", "O₂ gas at 1000 K and 1 bar"]}, "opposite_growth": {"chemical_potentials_from_elements_at_0_K_eV": {"O": -2.51}, "in_equilibrium_with": ["the phases into which the crystal would decompose, in its place", "elemental Cd", "solid CdO from the Materials Project"], "adds_to_formation_energy_eV": 1.41}, "unpaired_electrons": {"+1": 1, "0": 0}}, "ground_state": {"method": "r²SCAN", "program": "our DFT code", "energy_above_hull_meV_per_atom": 53, "magnetic_order": "none"}, "notes_on_the_results": {"notes": ["Aligned by the mean electrostatic potential, HSE06's valence-band top lies 0.80 eV below r²SCAN's, and its conduction-band bottom 0.13 eV above r²SCAN's, whose gap is 2.72 eV with the supercell's settings. Unless it is said below, a deep level stays put while those edges move, so its depth changes by that edge's shift.", "No negative state was found to be stable in the gap (though the crossing (0/−2) lies only 0.26 eV inside the conduction band).", "At a charge of 0, it has 1 O at 1.46 Å, and one O atom has moved 0.7 Å away from it. At a charge of +1, with one unpaired electron and 72% of the atoms' spin on four O, it has 1 O at 1.41 Å, and one O atom has moved 0.7 Å away from it.", "At a charge of −2 it or the atoms near it can rearrange, but the best such structure that was found seems to miss being stable by 0.51 eV (which isn't settled) where it comes nearest: it has 1 Mg at 1.90 Å and 3 Cd at 2.02 Å.", "These energies put the crystal 53 meV per atom above its competing phases of other formulas, so it is taken as level with them, which narrows the chemical potentials' range or fixes them. From its element at 0 K, whatever else that would form, it costs 1.10 eV less.", "The following capture's numbers are only for information, and aren't settled, since the energy of one of its two charges isn't. At a charge of +1 the defect can capture an electron from the conduction-band bottom, which frees 2.76 eV. The atoms then move, by 0.9 amu^½ Å in mass-weighted distance, and give 0.63 eV to phonons, so the emission peaks at 2.13 eV. Of that relaxation, 0.36 eV is the correction for the cell's size, mostly for the ions' polarisation beyond it. The motion and its forces are only those within the cell. By the forces that set off that motion, the phonons' mean energy is 73 meV. That makes the band 0.50 eV wide at half its height in the cold, and 0.54 eV at 300 K. The classical barrier to capture and the Huang–Rhys factor are too sensitive to the small forces that were left on the initial structure to be given. Any error in HSE06's gap passes into these energies. Stiff modes rule the phonons' mean energy, so a Huang–Rhys factor made from it would be a lower bound. In our tests in GaN, this method's emission peaks were 0.15 to 0.9 eV too low.", "This method gives each carrier all of its band edge's move from r²SCAN to HSE06, or none of it, though a carrier may really take a part. Carriers that several atoms near the defect share are given none, which may leave the calculated state too low at a charge of +1. Carriers in a wide orbital are given all of it, which raises the calculated state by 1.6 eV at a charge of +2, and may be too much. So the energy at a charge of +2 or +1 turns on that, and isn't settled. That leaves the list of stable charges and the level (+1/0) unsettled.", "These numbers aren't settled, and are only for information. The charges that came out stable are +1 and 0. With the Fermi level at the valence-band top, the formation energy came out at 3.29 eV at a charge of +2 and 1.97 eV at +1. Counted from the valence-band top, the runs put the level (+1/0) at 0.89 eV.", "O₂ is taken as no richer than at 1000 K and 1 bar, and all else is at 0 K. No growth is in equilibrium with so unstable a crystal. Its own atoms' chemical potentials are on average 0.05 eV higher than those that are used, and one element's may be many times that, which would shift the formation energies, but not the levels.", "Each charge's spin was chosen at a k-point that splits degenerate levels, and in PBEsol unless another came close there, so a higher one may be the true one. Only its likeliest places were calculated, so a lower one may have been missed. Only the nearest neighbours are listed, so longer bonds may be left out. HSE06 often makes so wide a gap too narrow, by a few tenths of an eV or, in the widest, by over 2 eV, so levels may lie further from one edge or both than is given, and one just inside the true gap may be missed. The edges' error also passes into the formation energies of charged states, and of those with a shallow or localised carrier."], "on_the_method": {"known_error": "This sort of defect wasn't checked systematically, but donors' levels deeper than 0.1 eV were 0.4 eV from measured ones on average, and anion vacancies' 0.6 eV; formation energies were 0.5 eV off for Schottky and Frenkel pairs, nearly all in halides, and a like calculation of neutral oxygen vacancies was 0.8 eV off."}}, "run_times": {"this_property": ["Our DFT code, r²SCAN single point (6 atoms, 144 k-points): 4 s on 4 vCPUs (Intel Xeon 6975P-C).", "Our DFT code, HSE06 single point with band energies (6 atoms, 144 k-points, bands at 3 k-points): 22 s on 16 vCPUs (Intel Xeon).", "Our DFT code, r²SCAN single point with band energies (6 atoms, 400 k-points, bands at 4 k-points): 8 s on 4 vCPUs (Intel Xeon).", "Our DFT code, r²SCAN DFPT Γ-point phonons, permittivity and Born charges with their ground state (6 atoms, 243 k-points, further k-points of its own for the field's response): 14 s on 16 vCPUs (AMD EPYC).", "pydefect, finite-size charge corrections, 18 runs: 2 to 3 s each on 4 vCPUs, summing to 39 s.", "Its runs, timed or not, include those on the perfect crystal, and any on an element, but not those behind its hull of competing phases."]}}